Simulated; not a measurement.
{"material": "amorphous Hf₅₅Y₃₆Al₉ oxide", "nominal_atomic_percent": {"Al": 3.24, "Hf": 19.82, "O": 63.96, "Y": 12.97}, "how_its_cells_were_made": "The learned potential PET-MAD-S 1.6 cooled 6 melts of about 99 atoms (starting temperature 4300 to 4500 K) at 95 to 99 K/ps, with its pressure corrected to DFT's, to 45% of their starting temperature, and then to 300 K in a few ps. VASP, in r²SCAN+rVV10 without spin, then relaxed each glass's atoms and volume at 0 K. Springs kept the hot anions from pairing. So fast a quench leaves more disorder than a real glass has, and the composition may really crystallise or unmix.", "cell": "Number 1 of 6. One cell's values scatter about the glass's.", "atoms_in_the_cell": {"Al": 3, "Hf": 20, "O": 64, "Y": 13}, "structure": {"method": "A learned potential's quench, last relaxed in r²SCAN+rVV10 by our DFT code.", "cubic_cell_side_angstrom": 10.889, "positions_angstrom": {"Al": [[9.75, 8.11, 5.38], [9.36, 2.69, 3.87], [3.26, 10.52, 9.14]], "Hf": [[4.06, 4.85, 4.86], [1.42, 1.82, 9.03], [1.31, 6.37, 5.78], [8.25, 5.69, 10.03], [3.6, 4.07, 0.11], [5.78, 4.65, 7.88], [4.25, 10.15, 4.38], [8.11, 8.21, 7.87], [6.78, 2.65, 5.41], [7.75, 7.95, 1.24], [2.42, 10.29, 1.48], [10.7, 7.9, 0.56], [6.18, 7.53, 4.68], [5.87, 10.49, 7.94], [10.54, 5.51, 2.89], [4.71, 2.29, 2.78], [5.31, 10.76, 0.59], [1.35, 2.72, 2.68], [6.6, 2.69, 10.7], [3.73, 1.53, 6.35]], "O": [[5.79, 3.71, 3.91], [5.0, 3.61, 9.64], [1.6, 10.64, 8.65], [4.37, 9.18, 9.0], [6.2, 1.41, 1.46], [0.77, 9.7, 0.56], [0.7, 8.43, 5.67], [4.2, 0.24, 2.43], [7.07, 4.34, 6.38], [6.65, 6.4, 0.37], [4.68, 6.18, 8.75], [4.82, 3.32, 6.46], [1.96, 7.34, 7.54], [2.99, 5.42, 6.45], [8.8, 4.43, 3.26], [5.41, 6.09, 6.04], [7.44, 6.1, 8.24], [7.77, 10.07, 8.66], [7.38, 3.39, 8.86], [0.72, 4.31, 1.58], [2.09, 2.36, 7.15], [4.04, 0.94, 8.27], [2.57, 0.41, 5.11], [6.97, 1.01, 6.76], [4.16, 8.17, 4.91], [7.83, 1.7, 3.94], [7.92, 4.11, 0.51], [9.32, 6.39, 1.28], [9.62, 9.3, 4.03], [6.29, 9.54, 4.22], [3.46, 5.95, 0.64], [10.07, 2.24, 2.26], [4.93, 6.14, 3.43], [6.31, 9.08, 0.51], [6.08, 0.78, 9.82], [9.34, 9.5, 6.68], [2.48, 9.3, 3.27], [10.31, 6.44, 4.7], [0.26, 3.72, 4.09], [8.03, 7.41, 5.68], [3.71, 8.76, 1.02], [0.81, 7.11, 2.07], [9.92, 7.16, 7.42], [9.0, 3.14, 5.68], [3.39, 0.28, 10.76], [3.1, 3.12, 3.98], [5.35, 3.72, 1.28], [6.24, 8.59, 7.17], [10.33, 1.11, 4.79], [0.71, 7.49, 9.77], [2.23, 5.8, 4.07], [8.71, 7.69, 9.99], [4.56, 10.41, 6.37], [8.63, 1.6, 10.65], [7.27, 7.18, 3.0], [1.18, 0.67, 2.51], [0.55, 1.64, 10.81], [9.22, 9.24, 1.22], [10.54, 2.02, 8.21], [2.04, 3.73, 9.69], [5.1, 1.33, 4.63], [0.31, 4.9, 6.8], [10.04, 4.94, 9.64], [3.05, 2.66, 1.47]], "Y": [[6.84, 5.04, 2.36], [0.75, 10.28, 4.38], [8.95, 5.35, 6.36], [0.45, 8.82, 7.93], [3.04, 7.19, 2.6], [0.25, 2.72, 6.1], [8.2, 10.64, 4.91], [10.04, 3.34, 0.27], [8.46, 1.39, 8.48], [4.14, 7.55, 7.14], [1.09, 5.57, 8.8], [10.06, 0.36, 1.11], [4.81, 7.43, 10.53]]}}, "density": {"method": "The volume that VASP's r²SCAN+rVV10 gave after the learned potential's quench.", "known_error": "It was 4% from the measured density (root mean square) in 45 oxide glasses and dense films.", "g_per_cm3": 7.5}, "thermal_conductivity": {"method": "Calculated by the harmonic theory of Allen and Feldman, in r²SCAN+rVV10 without spin, by our plane-wave PAW DFT code. That relaxed the cell's atoms again at its volume, to 0.003 eV/Å, and found its force constants by perturbation theory, at 500 eV and Γ. They were interpolated to 4×4×4 wavevectors, with the long-ranged forces of the Born charges. A mode's diffusivity sums its couplings to the others by the heat flux, and we gave that sum's delta function a Gaussian's standard deviation of 1.1 meV, which is four spacings of the lower half of the modes. The modes have Bose–Einstein statistics, and the structure is frozen at every temperature. Anharmonicity, the long free paths of sound waves, any electrons' heat and a film's interfaces are left out.", "known_error": "It usually reads low, and it failed its check on films. For about 55 bulk oxide glasses at room temperature, it gave a median 0.8 of the measured value, and 0.65 to 1.1 for eight in ten. About a quarter of those were measured as diffusivities, which we multiplied by our own heat capacities. For 19 oxide and nitride films the median was 0.8 too, but that range was 0.5 to 1.6, and it predicted the changes between one laboratory's films no better than assuming none. In–Zn and In–Ga–Zn oxides read 0.45 to 0.75, and no oxide of Hf or Zr could be checked. Other temperatures are nearly unchecked, and the cold values can be much lower still, as Si₃N₄'s was at 100 K.", "at_300_k_w_per_m_k": 0.821, "along_x_y_and_z_at_300_k_w_per_m_k": [0.829, 0.834, 0.801], "by_temperature_w_per_m_k": {"100 K": 0.41, "150 K": 0.565, "200 K": 0.681, "250 K": 0.763, "300 K": 0.821, "400 K": 0.893, "500 K": 0.932, "600 K": 0.955}}, "dielectric_response": {"method": "Perturbation theory in r²SCAN+rVV10 by our DFT code, on a shifted 2×2×2 mesh, with the ions' part from the harmonic modes at Γ. One soft mode can dominate that part in a cell.", "known_error": "These weren't themselves checked against measurements. In 356 oxide cells both constants were a median 2% above those of a method in VASP, whose static constant erred by about 25% against measured oxides. That one was 1.6 to 1.8 times too high for five of nine films with much La or Zr, and only 0.4 to 0.6 of the four highest measured constants, those of Nb₂O₅, SrTa₂O₆, LaLuO₃ and a bismuth borate.", "electronic_dielectric_constant": 4.07, "static_dielectric_constant": 18.5, "mean_born_charges_e": {"Al": 2.82, "Hf": 4.75, "O": -2.4, "Y": 3.84}}, "run_times": ["r²SCAN+rVV10 relaxation, perturbation theory with a field and Allen–Feldman sums in our DFT code (100 atoms): 747 s on 16 vCPUs (AMD EPYC)."]}